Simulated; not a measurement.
{"formula": "Cu2ZnGeS4", "space_group": "I-42m", "property": "vacancy", "of": {"defect": "S vacancy", "charge": 0}, "method": {"name": "r²SCAN supercell, relaxed in a fixed cell", "program": "dft", "known_error": "In 25 pure metals the vacancy's energy was 0.3 eV from the measured one on average and up to 1.1 eV off, and five vacancies other than O's in compounds with a gap were 0.2 to 1.1 eV too low; no alloy or metallic compound was checked, and of magnetic compounds only two oxides, whose O vacancies were 0.3 and 0.9 eV too high."}, "notes": ["It is in a supercell of 64 atoms that repeats every 10.6 Å.", "In the compound the chemical potential of S is at most its element's, and wherever it is lower, the vacancy costs less by as much.", "Only the neutral defect was calculated, though in a crystal with a gap a charged one may cost less.", "The remaining notes are on the crystal's structure and ground state.", "r²SCAN puts Cu's and Ag's filled d levels too high, so such a compound's gap is typically 0.6 to 1.1 eV too narrow, and can close."], "values": {"formation_energy_with_its_atom_put_in_its_element_eV": 2.38, "the_same_with_no_atom_moved_eV": 3.3, "element_as": "orthorhombic S₈ (space group Fddd)", "change_of_net_moment_muB": 0.0}, "structure": {"cell": {"a": 5.28, "c": 10.626}, "sites": [["Cu", "4d", 0, 0.5, 0.25], ["Zn", "2a", 0, 0, 0], ["Ge", "2b", 0, 0, 0.5], ["S", "8i", 0.2422, 0.2422, 0.373]], "relaxed_in": "r²SCAN", "starting_structure": "a calculated one from the Materials Project"}, "ground_state": {"method": "r²SCAN", "program": "dft", "energy_above_hull_meV_per_atom": 0, "magnetic_order": "none"}, "notes_on_the_results": {"notes": ["Relaxing moves the nearest atoms: 1 Ge by 0.45 Å inwards; 2 Cu by 0.47 Å outwards on average; 1 Zn by 0.50 Å outwards. The distances that shorten by 0.4 Å or more, to under 3.6 Å, are 2 Cu–Zn from 3.75 to 3.34 Å.", "The crystal's gap in r²SCAN is 0.78 eV, and the vacancy leaves no level deep in it, and no free electrons or holes. Its filled levels lie in the valence band or near it, so any electrons that it frees have gone there.", "A learned potential (PET-OMat) gave DFT its first guess. It also pushed the atoms around this vacancy to look for other minima, and the lowest that it reached in that way led DFT to a higher form. From the undistorted crystal, DFT reached the same energy. Also relaxed: the same site from a pushed guess, 0.39 eV higher (its largest move is Cu's 0.61 Å and its tightest new contact is Cu–Cu at 2.71 Å)."]}, "run_times": {"this_property": ["The learned potential PET-OMat, relaxations of a supercell with a vacancy (63 atoms, 1 defect position): 43 s on 16 vCPUs (AMD EPYC).", "r²SCAN relaxation in a fixed cell, 4 runs (16 k-points): from 3.5 min (63 atoms, 5 steps) to 24 min (63 atoms, 14 steps) on 16 vCPUs, summing to 47 min.", "r²SCAN single point, 8 runs (63 atoms): from 50 s (16 k-points) to 5.8 min (16 k-points, spin-polarised) on 16 vCPUs, summing to 26 min.", "r²SCAN single point (8 atoms, 128 k-points): 10 s on 4 vCPUs (Intel Xeon).", "Together these used 20 vCPU-hours.", "Its runs, timed or not, include those on the perfect crystal, but not any shared ones behind its element's energy."]}}